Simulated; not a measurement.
{"formula": "LiHgSeI", "space_group": "Pmma", "property": "orbital make-up of the electronic states", "method": {"name": "r²SCAN+rVV10, with Löwdin's projections of the states", "program": "our DFT code", "known_error": "In our tests on 61 crystals, our DFT code and VASP agreed within 0.05 eV on a centre and 1 point on a share nine times in ten, but another choice of orbitals often changes a share by 10 to 60% of itself, and typically moves a centre by 0.1 eV, or by 0.3 for an early metal's d and 0.7 for a metal's p."}, "notes": ["Our DFT code projects the states on free atoms' orbitals, made orthogonal by Löwdin's method, and our own script averages over energy, so counts and shares are approximate.", "A shell's centre is the mean energy of the middle 80% of its filled states, over all its element's atoms, and its marks are the means around their 10% and 90% points. Its count includes its share of the bonds, so a formally empty shell has one too.", "Energies are from the valence-band top, and states are counted down to −17 eV. A shell may have gaps between its marks, so its centre is a mean and needn't be a level. Weight in a distant band can pull a mark far out, and the centre too.", "The shares of the highest filled and the lowest empty state are means over any states that are degenerate with them. Those within 0.3 eV can differ, since a flatter band nearby can outweigh that state.", "These states are calculated without spin–orbit coupling, which would split Hg 5d, I 5p and Se 4p.", "The remaining notes are on the crystal's structure and ground state.", "The gap in r²SCAN+rVV10 is typically 20 to 30% too narrow, by our tests.", "With spin–orbit coupling a gap in r²SCAN+rVV10 is usually too narrow, so it needn't be nearer the real one than the gap without."], "caution": "Some of these results are doubtful; see the notes after them.", "values": {"filled_shells": {"Hg 5d": {"electrons_per_atom": 9.9, "centre_eV": -5.92, "lower_mark_eV": -6.5, "upper_mark_eV": -5.3}, "Se 4p": {"electrons_per_atom": 4.9, "centre_eV": -1.69, "lower_mark_eV": null, "upper_mark_eV": -0.4}, "I 5p": {"electrons_per_atom": 5.7, "centre_eV": -0.99, "lower_mark_eV": -2.7, "upper_mark_eV": -0.2}}, "shares_within_0.3_eV_of_the_valence_band_top_percent": {"I 5p": 68, "Se 4p": 24, "Hg 5d": 4, "the rest": 4}, "shares_within_0.3_eV_of_the_conduction_band_bottom_percent": {"Se 4p": 34, "Hg 5d": 4, "I 5p": 3, "the rest": 59}, "shares_of_the_highest_filled_state_percent": {"I 5p": 67, "Se 4p": 30, "Hg 5d": 2}, "shares_of_the_lowest_empty_state_percent": {"Se 4p": 34, "Hg 5d": 4, "the rest": 62}}, "structure": {"cell": {"a": 10.368, "b": 4.788, "c": 9.691}, "sites": [["Li", "4i", 0.0828, 0, 0.2749], ["Hg", "2b", 0, 0.5, 0], ["Hg", "2f", 0.25, 0.5, 0.7224], ["Se", "4j", 0.0102, 0.5, 0.7434], ["I", "2e", 0.25, 0, 0.038], ["I", "2e", 0.25, 0, 0.4918]], "relaxed_in": "r²SCAN+rVV10", "starting_structure": "a calculated one, made by putting other elements into a structure from the Materials Project or the Crystallography Open Database and relaxing it with the learned potential PET-OMat"}, "ground_state": {"method": "r²SCAN+rVV10", "program": "our DFT code", "energy_above_hull_meV_per_atom": 20, "magnetic_order": "none"}, "notes_on_the_results": {"notes": ["Part of Se 4p lies far down, among the s bands, which pull its lower mark down to −4.7 eV, so that isn't given as a value.", "The rest of the states lies in shells that aren't named, such as most elements' outer s, or in no orbital, as between the atoms. At the conduction-band bottom it is so large that the named shells are a poor description. Most metals' empty p shells aren't projected on, so their neighbours' counts and shares take in part of that weight."]}, "run_times": {"this_property": ["Our DFT code, r²SCAN+rVV10 single point with density of states (16 atoms, 54 k-points, 432-point k-mesh for the density of states): 75 s on 16 vCPUs (Intel Xeon)."]}}